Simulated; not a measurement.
{"formula": "MgMoO4·H2O", "space_group": "P-1", "property": "lattice thermal conductivity", "of": {"temperature_K": 600}, "method": {"name": "the phonons' Boltzmann equation with three-phonon, four-phonon and isotope scattering, and wave-like tunnelling between branches, on forces from r²SCAN", "program": "The DFT code, phono3py 4.13 and FourPhonon 1.3, with our own scripts for the force constants", "known_error": "In our tests near 300 K, some in PBEsol, crystals that were too anharmonic for this method or had imaginary modes came out at 0.3 to 4 times the measured value."}, "notes": ["An element's sites are numbered in the order in which the structure lists them.", "Wavevectors q are in the reciprocal axes of the conventional cell.", "The remaining notes are on the crystal's structure and ground state.", "In a wide-gap oxide of Ti, V, Nb, Ta, Mo or W, the gap in r²SCAN is typically 0 to 15% below the measured edge of absorption, by our tests."], "caution": "Some of these results are doubtful; see the notes after them.", "values": {"conductivity_W_per_m_K": null}, "structure": {"cell": {"a": 5.656, "b": 5.832, "c": 6.889, "alpha": 100.8, "beta": 95.12, "gamma": 106.34}, "sites": [["Mg", "2i", 0.1405, 0.2092, 0.1937], ["Mo", "2i", 0.2449, 0.3787, 0.7489], ["O", "2i", 0.1202, 0.1386, 0.8758], ["O", "2i", 0.1428, 0.2687, 0.4944], ["O", "2i", 0.1425, 0.6342, 0.8303], ["O", "2i", 0.4085, 0.0295, 0.2173], ["O", "2i", 0.4243, 0.5292, 0.2066], ["H", "2i", 0.3691, 0.8525, 0.1895], ["H", "2i", 0.424, 0.9057, 0.8126]], "relaxed_in": "r²SCAN", "starting_structure": "a measured one from the Crystallography Open Database"}, "ground_state": {"method": "r²SCAN", "program": "dft", "energy_above_hull_meV_per_atom": 0, "magnetic_order": "none"}, "notes_on_the_results": {"notes": ["The conductivity isn't settled, since at 600 K the calculated widths of its phonons are on average 82.6% of their frequencies, counting none as over 100%, and we trust this perturbation theory only up to 8%. Without four-phonon scattering, whose calculated rates are unsure once they are so high, the mean width would be 8.3%. The fitted force constants give no imaginary phonon.", "The solution itself came to 1.14 W/(m K), as a mean over directions. That and the figures below may be far off, and count as no values. In our tests, crystals that were too anharmonic mostly came out at 0.4 to 0.9 times their measured conductivities, but CuI at 4 times. The force constants were fitted to the forces in 142 randomly displaced supercells, with Born charges found by perturbation theory with r²SCAN.", "By direction, the solution came to 1.25 W/(m K) along a, 1.36 along b and 0.68 along c, and its principal values are 0.57, 1.14 and 1.72. The lowest lies 20° from the normal to a and b.", "The heat capacity is 2.88 MJ/(m³ K). In displacements as large as classical thermal motion's, the cubic forces are 24% of the harmonic ones. The strongest bonds set that figure, which says little of a loosely held atom. Over all the modes, most of which carry little heat, the phonons' widths are on average 82.6% of their frequencies, and would be 8.3% without four-phonon scattering. Four-phonon collisions make 86% of the scattering of those that carry the heat.", "Half of the heat is carried by phonons below 47 cm⁻¹, and nine tenths below 833, in a spectrum that reaches 3667 and whose widest gap runs from 1658 to 3587. Half is carried by free paths of over 1.6 nm, in modes that hold 0.30% of the heat capacity. Half is carried by phonons that are faster than 2.9 km/s, and half by those that live longer than 0.43 ps. These medians follow whichever modes still carry the heat, so more scattering can raise them. Those figures are of the mean over directions. In the worst one, half of the heat is carried by modes that hold 0.24% of the heat capacity, and the carriers' velocities have a median component that way of 2.0 km/s, and their lifetimes a median of 0.28 ps. In the best, those are 0.16%, 2.3 km/s and 0.56 ps.", "By frequency, in steps of 100 cm⁻¹ from zero, the shares of the heat are 77, 10, 2, 1, 0, 0, 0, 0, 4 and 6%, with 1% above 1000. By branch, counted from the lowest at each wavevector, the first 6 carry 29, 31, 15, 2, 2 and 2%, and the other 48 together 20%.", "These are the 8 modes with the largest shares of the heat on this mesh of 441 wavevectors, each with its number of equivalent wavevectors, its frequency, speed and lifetime, and their joint share: branch 3 at q = (1/9, 0, 0), ×2, 39 cm⁻¹, 5.8 km/s, 1.1 ps, 4.7%; branch 2 at q = (1/9, 0, −1/7), ×2, 33 cm⁻¹, 3.7 km/s, 2.6 ps, 4.6%; branch 1 at q = (1/9, 0, 0), ×2, 18 cm⁻¹, 2.8 km/s, 4.1 ps, 4.2%; branch 2 at q = (0, 0, 1/7), ×2, 19 cm⁻¹, 2.7 km/s, 4.0 ps, 4.0%; branch 1 at q = (1/9, 0, −1/7), ×2, 29 cm⁻¹, 3.3 km/s, 2.3 ps, 3.3%; branch 2 at q = (1/9, 0, 0), ×2, 25 cm⁻¹, 3.5 km/s, 2.0 ps, 3.3%; branch 1 at q = (0, 1/7, −1/7), ×2, 33 cm⁻¹, 3.4 km/s, 1.4 ps, 2.5%; branch 1 at q = (0, 0, 1/7), ×2, 18 cm⁻¹, 2.7 km/s, 2.5 ps, 2.5%. The modes nearest Γ also stand for the longer waves that the mesh misses, so their shares, and those of the lowest frequencies, depend on the mesh. The four-phonon rates are sampled at random, so the lifetime and share of a mode that is scattered mostly that way can be far off.", "It would be 99% higher without four-phonon scattering, the same with one isotope of each element, and the same by relaxation times. Tunnelling between modes gives 90% of it, or 1.0 W/(m K), which is left out of the shares of the heat above. In grains of 100 nm, whose walls scatter every phonon, it is 1.14 W/(m K), or 100% as much. That includes 1.0 W/(m K) of tunnelling, which was calculated again with the walls' scattering added to the modes' widths. Of the heat in those grains, tunnelling aside, half is carried below 48 cm⁻¹ and nine tenths below 843, and the lowest three branches carry 74%. With tunnelling, the conductivity within such a grain is 1.25 W/(m K) along a, 1.36 along b and 0.68 along c. Tunnelling isn't calculated again for the mean values without four-phonon scattering and with one isotope of each element, but is held at 1.0 W/(m K).", "By the fitted force constants, the lowest optical mode at Γ is 85 cm⁻¹, with 62% of its kinetic energy on O (32% on O2 and 20% on O5) and 37% on Mo; and the lowest mode of the waves that double the cell, at q = (0, 0, 1/2), is 49 cm⁻¹, with 46% of its kinetic energy on O (11% on O4 and 11% on O5), 41% on Mo and 11% on Mg. A mode can be low because its atoms are heavy, so these shares needn't show which atom is held most loosely.", "At 600 K its phonons are strongly damped. Heat then also shifts their frequencies, which is left out, and can change the value by a third or more. The widths and the four-phonon share may be too high, and the conductivity too low, since the crystal has stiff bonds, with phonons up to 3667 cm⁻¹, and where such bonds swing, as in a molecular ion, this method can overstate four-phonon scattering. Hydrogen's zero-point motion is large, and its effect on the force constants is left out. In our test, r²SCAN gave LiH 1.5 times its measured conductivity, and NaH 3 times a pressed pellet's.", "A separate calculation of its harmonic spectrum, by frozen waves, found no imaginary mode at its own wavevectors."]}, "run_times": {"this_property": ["Drawing of randomly displaced supercells: 4 s on 4 vCPUs (AMD EPYC).", "r²SCAN single point, 114 runs: from 4 s (54 atoms, 2×2×2 k-mesh) to 15 s (90 atoms, 9 k-points) on 16 vCPUs (AMD EPYC), summing to 17 min.", "r²SCAN single point, 32 runs: from 13 s (90 atoms, 2 k-points) to 20 s (54 atoms, 6 k-points) on 4 vCPUs (AMD EPYC), summing to 8.7 min.", "r²SCAN DFPT permittivity and Born charges with their ground state (18 atoms, 48 k-points, further k-points of its own for the field's response): 13 s on 16 vCPUs (AMD EPYC).", "phono3py and FourPhonon, phonon Boltzmann transport with three-phonon scattering and randomly sampled four-phonon processes, after a fit of force constants to given forces (18 atoms, 441 three-phonon q-points): 13 min on 16 vCPUs (AMD EPYC).", "Together these used 8.7 vCPU-hours."]}}